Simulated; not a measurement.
{"fragment": "MoOCl3", "formula": "MoOCl3", "face": "tetragonal MoSi₂(112)", "about": "Part of a network of reactions for the thermal atomic layer deposition of MoSi2 on itself. The slab was cut from the crystal at rev-vdW-DF2's lattice (a = 3.215, c = 7.867 Å), and is 8.3 Å thick, with its lowest 57% of atoms held and Si outermost. In rev-vdW-DF2 it had the lowest surface energy of 19 endings of 9 low-index faces that aren't polar, each in its smallest cell, at chemical potentials midway between those of the film's equilibria with its two neighbouring solids. In rev-vdW-DF2's tests of this slab with Cl, CO and an adatom, a finer k-mesh than the energies' moved an energy of adsorption by up to 0.02 eV (1.8%), a wider cell (where the site was the same) by 0.03 eV (2.3%), and more held layers by 0.09 eV (7.4%), where the percentages are of those energies' mean size. Its outer atoms shift off their symmetric places, in patterns that lie within 0.02 eV a cell of one another. The film is taken to be this form of the crystal, though it may grow in another, or be amorphous.", "method": "Plane-wave PAW DFT. rev-vdW-DF2 made the structures and vibrations, from starts that learned potentials proposed, and r²SCAN+rVV10, optB88-vdW and RPBE are single points on those structures. optB88-vdW is close kin to rev-vdW-DF2, so their agreement shows little, and RPBE has no dispersion, so it binds large fragments too weakly. A star marks what is adsorbed. Each fragment is alone in its cell on a clean face, where a film that grows is crowded and rough. Energies are electronic, with no zero-point energy unless they say so. The slab is Mo24Si60, with its lowest 48 atoms held, in a cell of 1.24 nm² by 25 Å, with a dipole correction. Its k-mesh is 2×2 shifted for structures and 3×3 for energies, which are extrapolated from a Gaussian smearing of 0.2 eV. Each energy had a search for lower electronic states. rev-vdW-DF2's also tested for a magnet, and the other methods have spin only where it found one. Free molecules and solids were relaxed in rev-vdW-DF2 too, in cells and meshes of their own, and each method has one cutoff for them and the slab. Atoms count as bonded within 1.22 times the sum of their covalent radii plus 0.1 Å, and hollows of different stacking aren't told apart. Wavenumbers are with the slab held still, so by the reduced mass the stretch of a bond to one of its atoms is too low, by up to about half where that atom is much the lighter.", "search": "The learned potential PET-MAD relaxed 112 starts, which were made by bringing the free molecule down onto the face, and as that could put its centre on the slab, 72 more that were docked. It then tried 96 changes to the lowest. Another learned potential relaxed 144 more starts. DFT relaxed 4 of the proposed structures.", "known_errors": ["Against 9 binding energies of H, O and small molecules on Ru, Rh and Ir, derived from measurements, the mean absolute error was 0.33 eV (29% of the mean size) in rev-vdW-DF2, 0.49 (43%) in r²SCAN+rVV10, 0.33 (29%) in optB88-vdW and 0.29 (25%) in RPBE. In rev-vdW-DF2, all of them were too strong. RPBE's error is mostly that of NH₃ and two alkanes, which it binds too weakly or not at all. In rev-vdW-DF2, 7 differences between them of over 0.2 eV (0.61 on average) were 25% off, and 100% had the right sign. So rev-vdW-DF2 missed our pass mark (0.2 eV and 25%, with differences under 50% off and 85% right in sign). Trends between faces are barely tested. No measured case had a halogen, a precursor or a large ligand, or was on Mo or a compound.", "In all 26 whole reactions that were checked against tabulated enthalpies (of metal halides, carbonyls and RuO₄), all four methods put the way from the gaseous precursor to the film too far uphill, by a mean 1.6 to 1.9 eV a molecule (47% to 57% of the mean size). Their spread doesn't show this error, and how it's shared among the steps is unknown.", "A random 75 early fragments were searched again, about three times as hard and from another seed. In rev-vdW-DF2 that found a state over 0.1 eV lower (3% of a mean formation energy) in 6 of them, by at most 0.8 eV. The larger ones among them had had about 50 to 65 starts on PET-MAD, where later ones have 112."], "first_starts_that_became_something_else_on_PET-MAD": {"MoO* + 3 Cl*": 6, "MoOCl2* + Cl*": 5, "MoOCl* + 2 Cl*": 2}, "adsorption_energy_eV": {"reaction": "MoOCl3(g) → MoOCl3*", "unpaired_electrons_in_the_gas": 1, "rev-vdW-DF2": -3.14, "r²SCAN+rVV10": -3.37, "optB88-vdW": -3.08, "RPBE": -1.42, "range": "1.95 eV, 71% of their mean size (0.29 eV without RPBE)", "signs": "agree"}, "formation_energy_eV": {"reaction": "Mo(solid) + 3 HCl(g) + H2O(g) → MoOCl3* + 2.5 H2(g)", "rev-vdW-DF2": -3.56, "r²SCAN+rVV10": -3.84, "optB88-vdW": -3.83, "RPBE": -2.07, "range": "1.77 eV, 53% of their mean size (0.28 eV without RPBE)", "signs": "agree"}, "desorption": {"about": "Whole, by detailed balance with an ideal gas, assuming that every collision sticks with no barrier, on 15 sites a nm². It may react sooner. The adsorbate's atoms vibrate harmonically on a rigid slab, with imaginary modes and those under 50 cm⁻¹ raised to that, which understates the entropy of what is loosely bound.", "°C": [200, 300, 400], "rev-vdW-DF2_zero_point_change_on_adsorbing_eV": 0.03, "free_energy_of_adsorption_at_10_Pa_eV": {"rev-vdW-DF2": [-1.61, -1.3, -0.99], "r²SCAN+rVV10": [-1.84, -1.53, -1.22], "optB88-vdW": [-1.54, -1.23, -0.93], "RPBE": [0.11, 0.42, 0.73]}, "log10_rate_constant_per_s": {"rev-vdW-DF2": [-13.4, -7.7, -3.8], "r²SCAN+rVV10": [-15.8, -9.7, -5.5], "optB88-vdW": [-12.7, -7.1, -3.3], "RPBE": [4.9, 7.4, 9.1], "range": [20.7, 17.1, 14.6], "range_without_RPBE": [3.1, 2.6, 2.2]}}, "in_rev-vdW-DF2": {"bonded": "Mo to 2 Mo and 5 Si; Cl to 1 Si (×2); O to 1 Mo and 1 Si", "bonds_to_the_slab_Å": {"Mo1–Si(s)": [2.51, 2.51, 2.52, 2.6, 3.17], "Mo1–Mo(s)": [3.1, 3.12], "Cl2–Si(s)": [2.19], "Cl3–Si(s)": [2.34], "O5–Si(s)": [1.66], "O5–Mo(s)": [2.2]}, "own_bonds_Å": {"Mo1–Cl2": 2.68, "Mo1–Cl3": 2.68, "Mo1–Cl4": 2.47, "Mo1–O5": 2.09}, "bader_charge_e": -2.27, "bader_charges_e": {"Mo1": 0.89, "Cl2": -0.64, "Cl3": -0.62, "Cl4": -0.56, "O5": -1.34}, "work_function_eV": {"clean": 4.58, "with_it": 5.29}, "d_band_centre_of_the_bonded_atoms_when_clean_eV": -0.28, "largest_move_of_a_slab_atom_Å": 0.33, "wavenumbers_cm-1": "60 75 77 85 117 158 171 179 187 229 268 291 357 400 652", "poses_and_their_eV_above_it_on_the_structures_mesh": [["Mo to 2 Mo and 5 Si; Cl to 1 Si (×2); O to 1 Mo and 1 Si", 0.0], ["Mo to 2 Mo and 5 Si; Cl to 1 Si (×2); O to 1 Mo and 1 Si", 0.03]], "structure_Å": "Mo1 0.00 0.00 0.76; Cl2 -1.91 1.29 2.12; Cl3 -1.36 -1.89 2.10; Cl4 1.52 1.10 2.37; O5 1.46 -1.50 0.79; Si(s) -0.05 -0.12 -1.75; Mo(s) -0.76 2.31 -1.17; Mo(s) 2.39 -0.80 -1.08; Si(s) 1.62 1.56 -0.34; Si(s) -1.63 -1.77 -0.22; Si(s) -2.32 0.68 0.05; Si(s) 1.09 -2.86 -0.09"}, "doubts": ["Some of these results are doubtful; see the notes after them."], "notes_on_the_results": {"doubts": ["In DFT 1 of its 4 starts didn't stay whole, and the lowest of those became MoOCl2* + Cl*, so this minimum may be a high and short-lived one, whose energy is no guide to how strongly the face binds it."]}, "run_times": ["a search for a fragment's poses with the learned potential PET-MAD (89 atoms): 1,232 s on 16 vCPUs (AMD EPYC).", "relaxations with a learned potential, and not DFT (89 atoms): 43 s on one shared H100.", "rev-vdW-DF2 relaxation of a slab, 5 runs (84 to 89 atoms): 23 to 163 s each on 16 vCPUs (AMD EPYC).", "rev-vdW-DF2 single point on a slab, with a search for lower electronic states, 3 runs (84 to 89 atoms): 16 to 232 s each on 16 vCPUs (AMD EPYC).", "r²SCAN+rVV10 single point on a slab, with a search for lower electronic states, 2 runs (84 to 89 atoms): 92 to 132 s each on 16 vCPUs (AMD EPYC).", "optB88-vdW single point on a slab, with a search for lower electronic states, 2 runs (84 to 89 atoms): 29 to 50 s each on 16 vCPUs (AMD EPYC).", "RPBE single point on a slab, with a search for lower electronic states, 2 runs (84 to 89 atoms): 41 s each on 16 vCPUs (AMD EPYC).", "rev-vdW-DF2 force constants of an adsorbate by finite differences in the DFT code (89 atoms): 479 s on 16 vCPUs (AMD EPYC)."]}